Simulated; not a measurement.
{"title": "On CuCl₂(001), one Cu atom takes 2 NH₃", "sort": "ligand addition", "process": "A model of a step in thermal atomic layer etching. Materials and reagents are varied systematically, so this pair needn't be a known or workable etch.", "surface": "CuCl₂(001). The reacting atom is one of the top Cu atoms, chosen for its low coordination. It starts with 4 Cl as neighbours, of which no Cl is terminal.", "notation": "Each energy is that of its equation's right side less the left, so it's negative where energy is released. What isn't in square brackets is a gas.", "series": [{"series": "On chlorides, heavier halides and chlorinated surfaces, a metal atom takes 2 NH₃", "what_changes": "the surface", "here": "CuCl₂(001)"}, {"series": "On CuCl₂(001), one Cu atom takes 2 of a neutral base", "what_changes": "the ligand", "here": "NH₃"}, {"series": "On CuCl₂(001), one Cu atom takes one NH₃ after another", "what_changes": "their number", "here": 2}], "method": {"slab": "The slab was cut from the crystal, at r²SCAN+rVV10's lattice, as a stoichiometric and nonpolar one whose ending the learned potential PET-MAD chose. Both its sides were relaxed in r²SCAN+rVV10 before its lowest atoms were held. Its ions start in high spin, all parallel. The searches for lower electronic states keep that order, and no Hubbard U is used. For this record DFT relaxed all but the 30 held atoms of the slab's 90 (Cu₃₀Cl₆₀), in a periodic cell of 13.04 by 13.04 Å at 101° (1.67 nm²) that is 27.5 Å high.", "dft": "Plane-wave PAW DFT in our DFT code, with a cutoff of 570 eV (around which the plane waves fade out), the Γ point alone, Gaussian smearing of 0.02 eV and a dipole correction. Each gas is one molecule in a box, at the same cutoff. Structures were converged on r²SCAN+rVV10's own forces, to 0.03 eV/Å unless a doubt says otherwise, by our optimiser, in which a learned potential only chooses the next point. Each energy is then a single point with a search for lower electronic states, magnetic ones included. The values in HSE06-D3(BJ), rev-vdW-DF2 and RPBE are such single points on r²SCAN+rVV10's structures, and not those methods' own minima or saddles. RPBE has no dispersion term, so can put a state that dispersion binds, as it does a large adsorbed molecule, far too high.", "search": "Each changed surface was searched with the potential PET-MAD-S 1.6, learned from r²SCAN without spin, with D3(BJ) added, in 144 to 672 relaxations from random starts, short hot dynamics, ligands placed anew and hops of anions. The lowest forms were then annealed and ranked again by a second learned potential, for further starts. Only forms in which every ligand is whole and bonded to the reacting atom, and no other metal atom has moved by over 1.6 Å, were counted. Those counts include a deeper search, from new starts and with more moves of anions, for the surface with 2 NH₃ on its Cu atom and the surface without its Cu atom and 2 Cl. The vacancy was also searched without the limit on moves, which gained 0.1 eV at most. Molecules' shapes and spins were searched with the learned potential OrbMol-v2. DFT relaxed the lowest one or few of each, and its own lowest is given. A lower form may exist.", "crystal": "The bulk crystal is CuCl₂ in the space group C2/m, relaxed in r²SCAN+rVV10, with a 7×7×4 mesh of k-points. It starts as a ferromagnet, and its largest moment in μB ends at 0.7 in HSE06-D3(BJ), 0.5 in RPBE, 0.5 in rev-vdW-DF2 and 0.6 in r²SCAN+rVV10."}, "known_errors": ["This sort of step hasn't been checked against measurements on surfaces.", "A search with twice the effort and another seed led DFT to a form of one of the changed surfaces over 0.1 eV lower in 11 of 46 repeated cases (by up to 1.33 eV). Those repeats were made without any deeper search. On halides, slabs with 1.5 to 2.1 times the atoms changed 12 cases' energies by 0.076 eV on average (2.1% of their mean size), and by at most 0.22. VASP, on the same structures and where it found the same total moments, changed 26 cases' energies by 0.035 eV on average (1.3% of their mean size), and by at most 0.18. A finer k-mesh changed 24 cases' energies by 0.007 eV on average (0.2% of their mean size), and by at most 0.08.", "With two or more ligands on the atom, one search alone can miss a far lower form. ", "Molecules and crystals passed our check of the changes between like cases, against measured or tabulated enthalpies, which include the vibrations that these energies lack. r²SCAN+rVV10's mean errors, with their shares of the enthalpies' mean size, were 0.17 eV (5%) for 19 sublimations of halides, 0.10 eV (9%) for 13 gaseous dimers and adducts, 0.31 eV (33%) for 9 gas reactions that each exchange two to four F for Cl (half of it from InF₃ alone) and 0.33 eV (35%) for 4 reactions that form gaseous acetylacetonates. In the first two groups its values mostly lie above the enthalpies. On r²SCAN+rVV10's structures the four shares were 4, 8, 50 and 52% in HSE06-D3(BJ); 11, 10, 39 and 46% in rev-vdW-DF2; 43, 42, 41 and 53% in RPBE; 4, 5, 35 and 24% in ωB97M-V.", "Energies are electronic ones, extrapolated to no smearing, with no zero-point, thermal or entropy terms and no spin–orbit coupling. They hold for this slab and coverage, and the slab's size wasn't varied for this case.", "These are differences between minima. No barrier was calculated, nor any decomposition of the ligands, and each gas is the one written molecule, though some would condense or form larger ones."], "values": [{"quantity": "energy to take up the last ligand", "definition": "[the surface with 1 NH₃ on its Cu atom] + NH₃ → [the surface with 2 NH₃ on its Cu atom]", "eV": {"r²SCAN+rVV10": -0.63, "HSE06-D3(BJ)": -0.61, "rev-vdW-DF2": -0.61, "RPBE": -0.22}, "agreement": "The 3 methods with dispersion agree on the sign, and span 0.02 eV, or 3% of r²SCAN+rVV10's value. RPBE, without dispersion, has the same sign as r²SCAN+rVV10."}, {"quantity": "energy for the atom to leave with its ligands", "definition": "[the surface with 2 NH₃ on its Cu atom] → [the surface without its Cu atom and 2 Cl] + CuCl₂(NH₃)₂", "eV": {"r²SCAN+rVV10": 1.99, "HSE06-D3(BJ)": 2.04, "rev-vdW-DF2": 1.58, "RPBE": -0.15}, "agreement": "The 3 methods with dispersion agree on the sign, and span 0.46 eV, or 23% of r²SCAN+rVV10's value. RPBE, without dispersion, has the opposite sign to r²SCAN+rVV10."}, {"quantity": "energy for the atom to leave as its plain halide", "definition": "[the starting surface] → [the surface without its Cu atom and 2 Cl] + CuCl₂", "eV": {"r²SCAN+rVV10": 3.57, "HSE06-D3(BJ)": 3.71, "rev-vdW-DF2": 2.79, "RPBE": 1.26}, "agreement": "The 3 methods with dispersion agree on the sign, and span 0.92 eV, or 26% of r²SCAN+rVV10's value. RPBE, without dispersion, has the same sign as r²SCAN+rVV10."}, {"quantity": "energy of the whole removal from this site", "definition": "[the starting surface] + 2 NH₃ → [the surface without its Cu atom and 2 Cl] + CuCl₂(NH₃)₂", "eV": {"r²SCAN+rVV10": 1.17, "HSE06-D3(BJ)": 1.34, "rev-vdW-DF2": 0.8, "RPBE": -0.24}, "agreement": "The 3 methods with dispersion agree on the sign, and span 0.54 eV, or 46% of r²SCAN+rVV10's value. RPBE, without dispersion, has the opposite sign to r²SCAN+rVV10."}, {"quantity": "energy of the whole removal from the bulk crystal", "definition": "[one Cu atom's share of the bulk crystal] + 2 NH₃ → CuCl₂(NH₃)₂", "eV": {"r²SCAN+rVV10": -0.39, "HSE06-D3(BJ)": -0.25, "rev-vdW-DF2": -0.42, "RPBE": -0.96}, "agreement": "The 3 methods with dispersion agree on the sign, and span 0.17 eV, or 44% of r²SCAN+rVV10's value. RPBE, without dispersion, has the same sign as r²SCAN+rVV10."}], "notes": ["In 5 of the slabs the program warned of a lower magnetic state than the order that is kept.", "In the search for the surface with 2 NH₃ on its Cu atom, the learned potential met a form 0.28 eV below its own lowest, in which a ligand was no longer bonded to the reacting atom, and which DFT didn't calculate. That form was passed over, so the state may be metastable.", "With 2 NH₃, the Cu atom has moved 2.4 Å from its site, and is already partly removed.", "In RPBE and rev-vdW-DF2 a slab has next to no gap where r²SCAN+rVV10 gives it one, so those values are less sure.", "HSE06-D3(BJ)'s values are less sure, since the program warned of the surface without its Cu atom and 2 Cl (lower energy magnetic state).", "rev-vdW-DF2's values are less sure, since the program warned of the starting surface, the surface with 1 NH₃ on its Cu atom, the surface with 2 NH₃ on its Cu atom, the surface without its Cu atom and 2 Cl and CuCl₂ (lower energy magnetic state, fractionally occupied shell).", "RPBE's values are less sure, since the program warned of the starting surface, the surface with 1 NH₃ on its Cu atom, the surface with 2 NH₃ on its Cu atom, the surface without its Cu atom and 2 Cl and CuCl₂ (lower energy magnetic state, changed orbitals)."], "states": {"about": "All of these are r²SCAN+rVV10's, unless a key names another method. An atom's number is its place in the cell, and a bonded neighbour is any atom within about 1.3 times the sum of the covalent radii. Atoms' moments are Hirshfeld's. A slab's gap and edges are those of the whole thin slab at its k-points, surface states and underside included, so they aren't the material's own. Where a molecule has no bound empty level, its LUMO is a state of its box. The dipole is the whole cell's, and is positive where its positive end is on top. Numbers differ from state to state. Positions are those of the reacting atom, its ligands and their bonded neighbours, or of the atoms around a vacancy, with the vacuum along +z.", "each": [{"state": "the starting surface", "formula": "Cu₃₀Cl₆₀", "bonded_neighbours_Å": {"Cu22": "Cl46 2.28, Cl54 2.28, Cl73 2.28, Cl81 2.28"}, "bonds_that_tie_it_to_the_surface_Å": {"Cu22": [2.28, 2.28, 2.28, 2.28]}, "bader_charges_e": {"Cu22": 1.01}, "moments_muB": {"cell": 30.0, "Cu22": 0.58, "sizes on the other Cu": "0.58 to 0.58"}, "gap_eV": {"r²SCAN+rVV10": 0.87, "HSE06-D3(BJ)": 2.53}, "band_edges_from_the_vacuum_eV": {"r²SCAN+rVV10": {"highest_filled": -7.12, "lowest_empty": -6.25}, "HSE06-D3(BJ)": {"highest_filled": -7.99, "lowest_empty": -5.46}}, "dipole_e_Å": 0.0, "positions_Å": "Cu22 5.84 7.99 13.11; Cl46 7.50 8.77 11.75; Cl54 5.40 6.21 11.75; Cl73 6.27 9.77 14.47; Cl81 4.18 7.21 14.47"}, {"state": "the surface with 1 NH₃ on its Cu atom", "formula": "Cu₃₀NH₃Cl₆₀", "other_starts_relaxed_by_dft_lie_higher_by_eV": [0.0, 0.0, 1.14], "bonded_neighbours_Å": {"Cu22": "N91 2.01, Cl81 2.29, Cl54 2.30, Cl55 2.36, Cl73 2.47"}, "bonds_that_tie_it_to_the_surface_Å": {"Cu22": [2.29, 2.3, 2.36, 2.47]}, "ligands'_bonds_to_metal_atoms_Å": ["NH₃: N91–Cu22 2.01"], "rise_from_its_starting_place_Å": 1.45, "bader_charges_e": {"Cu22": 1.03, "N91": -1.06, "sum over the ligands": 0.2}, "moments_muB": {"cell": 30.0, "Cu22": 0.6, "sizes on the other Cu": "0.57 to 0.60"}, "gap_eV": {"r²SCAN+rVV10": 0.63, "HSE06-D3(BJ)": 2.3}, "dipole_e_Å": 0.91}, {"state": "the surface with 2 NH₃ on its Cu atom", "formula": "Cu₃₀N₂H₆Cl₆₀", "other_starts_relaxed_by_dft_lie_higher_by_eV": [0.19, 0.2, 0.31], "bonded_neighbours_Å": {"Cu22": "N95 2.03, N91 2.04, Cl81 2.29, Cl73 2.29, Cl55 2.57"}, "bonds_that_tie_it_to_the_surface_Å": {"Cu22": [2.29, 2.29, 2.57]}, "ligands'_bonds_to_metal_atoms_Å": ["NH₃: N91–Cu22 2.04", "NH₃: N95–Cu22 2.03"], "rise_from_its_starting_place_Å": 2.41, "bader_charges_e": {"Cu22": 1.05, "N91": -1.08, "N95": -1.08, "sum over the ligands": 0.33}, "moments_muB": {"cell": 30.0, "Cu22": 0.61, "sizes on the other Cu": "0.57 to 0.60"}, "gap_eV": {"r²SCAN+rVV10": 0.59, "HSE06-D3(BJ)": 2.27}, "band_edges_from_the_vacuum_eV": {"r²SCAN+rVV10": {"highest_filled": -5.33, "lowest_empty": -4.74}, "HSE06-D3(BJ)": {"highest_filled": -6.13, "lowest_empty": -3.86}}, "dipole_e_Å": 1.66, "positions_Å": "Cu22 6.04 7.83 15.52; Cl55 7.85 6.35 14.45; Cl73 6.12 9.89 14.51; Cl81 4.03 7.33 14.54; N91 7.49 8.58 16.74; H92 7.87 7.97 17.45; H93 7.17 9.44 17.18; H94 8.26 8.85 16.12; N95 5.65 6.25 16.73; H96 4.90 6.44 17.38; H97 6.45 5.88 17.25; H98 5.33 5.50 16.12"}, {"state": "NH₃", "formula": "NH₃", "bader_charges_e": {"N1": -1.05}}, {"state": "the surface without its Cu atom and 2 Cl", "formula": "Cu₂₉Cl₅₈", "other_starts_relaxed_by_dft_lie_higher_by_eV": [0.18, 0.59], "bonded_neighbours_Å": {"Cl53": "Cu24 2.13, Cu10 2.65", "Cl45": "Cu18 2.13, Cu6 2.65", "Cu24": "Cl53 2.13, Cl84 2.23, Cl61 2.26, Cl81 2.55", "Cu18": "Cl45 2.13, Cl69 2.23, Cl39 2.26, Cl70 2.55", "Cu10": "Cl54 2.27, Cl51 2.28, Cl62 2.29, Cl59 2.32, Cl53 2.65", "Cu6": "Cl54 2.27, Cl51 2.28, Cl46 2.29, Cl43 2.32, Cl45 2.65"}, "moments_muB": {"cell": 29.0, "sizes on the other Cu": "0.57 to 0.59"}, "gap_eV": {"r²SCAN+rVV10": 0.5, "HSE06-D3(BJ)": 2.05}, "dipole_e_Å": 0.07, "positions_Å": "Cu6 9.26 7.32 13.03; Cu10 7.19 4.78 13.03; Cu18 7.91 10.75 12.78; Cu24 3.55 5.42 12.78; Cl45 7.45 8.87 11.88; Cl53 5.30 6.25 11.88"}, {"state": "CuCl₂(NH₃)₂", "formula": "CuN₂H₆Cl₂", "bonded_neighbours_Å": {"Cu1": "N8 2.00, N4 2.00, Cl2 2.23, Cl3 2.23"}, "bader_charges_e": {"Cu1": 1.0, "Cl2": -0.67, "Cl3": -0.67, "N4": -1.07, "N8": -1.07}, "moments_muB": {"molecule": 1.0, "Cu1": 0.57, "Cl2": 0.13, "Cl3": 0.13}, "homo_lumo_gap_eV": {"r²SCAN+rVV10": 1.69, "HSE06-D3(BJ)": 3.58}, "positions_Å": "Cu1 8.50 8.50 7.99; Cl2 8.72 10.18 6.55; Cl3 8.29 6.83 9.45; N4 10.48 8.22 7.98; H5 10.82 8.10 8.93; H6 10.94 9.01 7.53; H7 10.70 7.37 7.47; N8 6.52 8.76 7.99; H9 6.29 9.57 8.57; H10 6.06 7.94 8.37; H11 6.20 8.96 7.05"}, {"state": "CuCl₂", "formula": "CuCl₂", "bonded_neighbours_Å": {"Cu1": "Cl2 2.03, Cl3 2.03"}, "bader_charges_e": {"Cu1": 0.87, "Cl3": -0.43}, "moments_muB": {"molecule": 1.0, "Cu1": 0.49, "Cl2": 0.26, "Cl3": 0.26}}]}, "run_times": ["r²SCAN+rVV10 relaxation in our DFT code, with the learned potential PET-MAD choosing the steps, 16 runs (87 to 98 atoms): 189 to 874 s each on 16 vCPUs (AMD EPYC, Intel Xeon).", "r²SCAN+rVV10 single point in our DFT code, with a search for lower electronic states, 16 runs (87 to 98 atoms): 120 to 382 s each on 16 vCPUs (AMD EPYC, Intel Xeon).", "search for low forms with the learned potential PET-MAD and D3(BJ), 7 runs (87 to 98 atoms): 561 to 1,837 s each on 16 vCPUs (AMD EPYC, Intel Xeon).", "search for low forms with the learned potential PET-MAD and D3(BJ) (90 atoms): 885 s on 32 vCPUs (Intel Xeon).", "rev-vdW-DF2 single point in our DFT code, with a search for lower electronic states, 5 runs (87 to 98 atoms): 92 to 298 s each on 16 vCPUs (AMD EPYC, Intel Xeon).", "RPBE single point in our DFT code, with a search for lower electronic states, 5 runs (87 to 98 atoms): 75 to 135 s each on 16 vCPUs (AMD EPYC).", "HSE06-D3(BJ) single point in our DFT code, with a search for lower electronic states, 5 runs (87 to 98 atoms): 19 to 24 s each on one H200.", "anneals by molecular dynamics, and relaxations with a learned potential, and not DFT, 4 runs (87 to 98 atoms): 73 to 118 s each on one shared H100.", "search for a molecule's low forms with the learned potential OrbMol-v2, 3 runs (3 to 11 atoms): 11 to 31 s each on 8 vCPUs (AMD EPYC).", "r²SCAN+rVV10 relaxation of a molecule in our DFT code, with the learned potential OrbMol-v2 choosing the steps, 3 runs (3 to 11 atoms): 15 to 126 s each on 16 vCPUs (AMD EPYC, Intel Xeon).", "r²SCAN+rVV10 single point of a molecule in our DFT code, with a search for lower electronic states, 2 runs (3 to 4 atoms): 36 to 78 s each on 8 vCPUs (AMD EPYC).", "rev-vdW-DF2 single point of a molecule in our DFT code, with a search for lower electronic states, 2 runs (3 to 4 atoms): 23 to 66 s each on 8 vCPUs (AMD EPYC).", "RPBE single point of a molecule in our DFT code, with a search for lower electronic states, 2 runs (3 to 4 atoms): 12 to 74 s each on 8 vCPUs (AMD EPYC).", "HSE06-D3(BJ) single point of a molecule in our DFT code, with a search for lower electronic states (4 atoms): 23 s on 8 vCPUs (AMD EPYC).", "ωB97M-V single point of a molecule in our DFT code, with a search for lower electronic states (4 atoms): 68 s on 8 vCPUs (AMD EPYC).", "r²SCAN+rVV10 single point of a molecule in our DFT code, with a search for lower electronic states (11 atoms): 79 s on 16 vCPUs (AMD EPYC).", "rev-vdW-DF2 single point of a molecule in our DFT code, with a search for lower electronic states (11 atoms): 43 s on 16 vCPUs (Intel Xeon).", "RPBE single point of a molecule in our DFT code, with a search for lower electronic states (11 atoms): 19 s on 16 vCPUs (AMD EPYC).", "HSE06-D3(BJ) single point of a molecule in our DFT code, with a search for lower electronic states, 2 runs (3 to 11 atoms): 9 to 17 s each on one H200.", "ωB97M-V single point of a molecule in our DFT code, with a search for lower electronic states, 2 runs (3 to 11 atoms): 15 to 19 s each on one H200.", "r²SCAN+rVV10 single point of the bulk crystal in our DFT code, with a search for lower electronic states (3 atoms): 8 s on 16 vCPUs (AMD EPYC).", "rev-vdW-DF2 single point of the bulk crystal in our DFT code, with a search for lower electronic states (3 atoms): 7 s on 16 vCPUs (AMD EPYC).", "RPBE single point of the bulk crystal in our DFT code, with a search for lower electronic states (3 atoms): 7 s on 16 vCPUs (AMD EPYC).", "HSE06-D3(BJ) single point of the bulk crystal in our DFT code, with a search for lower electronic states (3 atoms): 12 s on one H100."]}